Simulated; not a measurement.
{"formula": "TmCrO3", "space_group": "Pnma", "property": "effective masses", "method": {"name": "r²SCAN+U without spin–orbit coupling or phonons, as the bare bands' conductivity masses, averaged over each edge's carriers at 300 K", "program": "Our DFT code and BoltzTraP2 26.3.1"}, "notes": ["A carrier's mass is the harmonic mean over directions.", "The distance to the next band is the least at one k-point, among the states within 0.1 eV of the edge.", "Real 4f levels, which are left out, can lie within the gap, and then take the place of a band edge.", "The moments are held in their order, which a real crystal may have lost at 300 K. Another order, even of nearly the same energy, can halve or double a heavy mass.", "These masses can depend strongly on the U, and with the same U two codes differed by a quarter in one of our tests. Real carriers in such a crystal may hop as small polarons, which are left out.", "Coordinates of k are in the reciprocal axes of the conventional cell.", "The remaining notes are on the crystal's structure and ground state.", "Tm is calculated as trivalent, with its 4f electrons held in the core, so their moment and levels are left out. Its PAW file is pslibrary's, regenerated with an added f projector that was set by agreement with VASP.", "Tm's empty 4f level may really lie below the conduction band, and narrow the gap.", "In our tests on oxides, the gap in r²SCAN with a U missed measured ones by 0.5 eV on average, and was about as often too wide as too narrow.", "r²SCAN+U can choose the wrong magnetic order, or give one to a crystal that really has none."], "caution": "Some of these results are doubtful; see the notes after them.", "values": {"electron_mass_mₑ": 1.4, "electron_masses_by_direction_mₑ": {"along a": 1.3, "along c": 1.4, "along b": 1.5}, "electron_density_of_states_mass_mₑ": 4.1, "effective_density_of_conduction_states_at_300_K_per_cm3": 2.1e+20, "conduction_bottom_at": "Γ", "distance_to_the_next_conduction_band_of_its_spin_eV": 0.0, "hole_mass_mₑ": 3.8, "hole_masses_by_direction_mₑ": {"along a": 3.4, "along c": 3.9, "along b": 4.2}, "hole_density_of_states_mass_mₑ": 8.7, "effective_density_of_valence_states_at_300_K_per_cm3": 6.4e+20, "valence_top_at": "zone-boundary point k = (0.5, 0, 0.5)", "distance_to_the_next_valence_band_of_its_spin_eV": 0.0}, "structure": {"cell": {"a": 5.503, "b": 7.476, "c": 5.169}, "sites": [["Tm", "4c", 0.072, 0.25, 0.4791], ["Cr", "4a", 0, 0, 0], ["O", "4c", 0.4578, 0.25, 0.6168], ["O", "8d", 0.1955, 0.5589, 0.6896]], "relaxed_in": "r²SCAN+U (U = 1 eV on Cr)", "starting_structure": "a calculated one from the Materials Project"}, "ground_state": {"method": "r²SCAN+U", "program": "our DFT code", "energy_above_hull_meV_per_atom": 0, "magnetic_order_without_4f_moments": "antiferromagnetic"}, "notes_on_the_results": {"notes": ["Two bands of one spin meet at the valence top.", "The remaining notes are on the crystal's structure and ground state.", "Learned potentials relaxed some other structures of this formula and put them higher, and DFT didn't calculate them, so one may still be lower."], "on_the_method": {"known_error": "We have no test on magnets or on bands as narrow as its holes', whose masses depend strongly on the functional and the U, and whose real carriers often hop as small polarons."}}, "run_times": {"this_property": ["Our DFT code, r²SCAN+U single point with band energies, 7 runs (20 atoms, 200 k-points, spin-polarised): from 13 s (bands at 1 k-point) to 56 s (bands at 320 k-points) on 16 vCPUs, summing to 4.1 min.", "BoltzTraP2, band interpolation and Boltzmann transport (20 atoms, 18 bands, 628 irreducible k-points): 40 s on 4 vCPUs (AMD EPYC).", "Together these used 68 vCPU-minutes."]}}